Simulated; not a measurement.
{"formula": "BaCuAmSe3", "space_group": "Cmcm", "property": "orbital make-up of the electronic states", "method": {"name": "r²SCAN+rVV10, with Löwdin's projections of the states", "program": "our DFT code", "known_error": "In our tests on 61 crystals, our DFT code and VASP agreed within 0.05 eV on a centre and 1 point on a share nine times in ten, but another choice of orbitals often changes a share by 10 to 60% of itself, and typically moves a centre by 0.1 eV, or by 0.3 for an early metal's d and 0.7 for a metal's p."}, "notes": ["Our DFT code projects the states on free atoms' orbitals, made orthogonal by Löwdin's method, and our own script averages over energy, so counts and shares are approximate.", "A shell's centre is the mean energy of the middle 80% of its filled states, over all its element's atoms, and its marks are the means around their 10% and 90% points. Its count includes its share of the bonds, so a formally empty shell has one too.", "Energies are from the Fermi level, and states are counted down to −12 eV, or −17 for Ba 5p, Am 6d and Se 4p. A shell may have gaps between its marks, so its centre is a mean and needn't be a level. Weight in a distant band can pull a mark far out, and the centre too.", "In reality the 5f states of Am are much changed by spin–orbit coupling and by correlation, which are left out, so their figures are only a rough guide.", "Densities of states are of both spins, and are converged to about 5%, except beside narrow peaks and in dips. Those at the Fermi level are averaged over about 0.1 eV, so beside a steep edge they take in its tail.", "The rest of the states lies in shells that aren't named, such as most elements' outer s, or in no orbital, as between the atoms. Most metals' empty p shells aren't projected on, so their neighbours' counts and shares take in part of that weight.", "The empty d shell of Ba is projected on for the shares, and not for the counts.", "The d shells of Ba and Am are wide enough to take in part of the neighbours' states, so their weight in the filled states and at the Fermi level can be too high.", "These states are calculated without spin–orbit coupling, which would split Ba 5p and Se 4p.", "The remaining notes are on the crystal's structure and ground state.", "Nearly all the compounds of Am from which the hull is built are copies of like elements' compounds, so a missing competing phase is likelier than usual.", "A partly filled 5f shell has several states in r²SCAN, and a calculation can end in one that is up to 0.1 eV per atom above the lowest, with another gap and another ranking of the magnetic orders. In our tests against measurement, r²SCAN bound trivalent americium too weakly, by about 0.8 eV for each Am atom, and tetravalent by 0.4. So it can make americium divalent where it really isn't.", "The ground state's moments on americium are the spins alone, without the orbital moments that spin–orbit coupling brings. In trivalent americium, the usual kind, the orbital moment cancels the spin, so americium may really have no moment.", "r²SCAN puts the filled 5f levels of americium too high and the empty ones too low, which can close a gap, and then makes its magnetic order unreliable.", "r²SCAN+rVV10 can give a metal moments that are too large, or that the real one lacks, and can choose the wrong order."], "caution": "The crystal's structure or ground state is in some doubt; see the notes after the results.", "structure": {"cell": {"a": 4.204, "b": 13.818, "c": 10.841}, "sites": [["Ba", "4c", 0, 0.2551, 0.25], ["Cu", "4c", 0, 0.5346, 0.25], ["Am", "4a", 0, 0, 0], ["Se", "4c", 0, 0.9358, 0.25], ["Se", "8f", 0, 0.3619, 0.5669]], "relaxed_in": "r²SCAN+rVV10", "starting_structure": "a guess, made by putting other elements into another crystal's structure, with its cell estimated from like compounds, by learned potentials and a fit to DFT's volumes"}, "values": {"filled_shells": {"Ba 5p": {"electrons_per_atom": 6.0, "centre_eV": -13.19, "lower_mark_eV": -13.9, "upper_mark_eV": -12.2}, "Cu 3d": {"electrons_per_atom": 9.7, "centre_eV": -2.16, "lower_mark_eV": -3.4, "upper_mark_eV": -1.0}, "Am 6d": {"electrons_per_atom": 2.1, "centre_eV": null, "lower_mark_eV": null, "upper_mark_eV": -1.3}, "Am 5f": {"electrons_per_atom": 6.5, "centre_eV": -0.73, "lower_mark_eV": -1.7, "upper_mark_eV": -0.3}, "Se 4p": {"electrons_per_atom": 4.8, "centre_eV": -2.78, "lower_mark_eV": -4.4, "upper_mark_eV": -1.0}}, "states_at_the_fermi_level_per_eV_per_atom": 0.46, "mean_states_per_eV_per_atom_in_ranges_from_the_fermi_level": {"−1.5 to 0 eV": 1.26, "−0.3 to 0 eV": 0.62, "0 to 0.3 eV": 0.4, "0 to 1.5 eV": 0.12}, "shares_at_the_fermi_level_percent": {"Am 5f": 66, "Se 4p": 22, "Cu 3d": 4, "Am 6d": 2, "Ba 5d": 2, "the rest": 3}, "states_at_the_fermi_level_per_eV_per_atom_of_its_element": {"Ba 5d": 0.06, "Cu 3d": 0.12, "Am 6d": 0.068, "Am 5f": 1.84, "Se 4p": 0.2}}, "ground_state": {"method": "r²SCAN+rVV10", "program": "our DFT code", "energy_above_hull_meV_per_atom": 0, "magnetic_order": "ferromagnetic", "kind_of_order_is_decided_in_this_method": false}, "notes_on_the_results": {"notes": ["Part of Am 6d lies far down, among the s bands, which pull its lower mark down to −13.1 eV, and can pull its centre too, which comes out at −4.72 eV, so neither is given as a value.", "Within 1.5 eV of the Fermi level the density of states, per eV and atom and averaged over about 0.1 eV, is highest (2.29) at −0.60 eV. It stays above half of that from −0.93 to −0.43 eV. Unaveraged, it is under 0.002, as in a gap or a very light band, from about +0.73 to +1.08 eV.", "The remaining notes are on the crystal's structure and ground state.", "The magnetic order is undecided, since the lowest states are too close to rank with confidence.", "Spin–orbit coupling takes the ground state's density of states at the Fermi level from 0.46 to 0.66 per eV per atom. So large a change may come from a sharp peak, and is then unreliable."]}, "run_times": {"this_property": ["Our DFT code, r²SCAN+rVV10 single point with density of states, 2 runs (12 atoms, 324 k-points, 1,536-point k-mesh for the density of states, spin-polarised): 5.3 to 6.9 min each on 16 vCPUs (Intel Xeon).", "Of these, the runs added for the analysis of the shells (methods run: r²SCAN+rVV10) used 1.8 vCPU-hours.", "Of these, the runs added for the analysis of the Fermi level (methods run: r²SCAN+rVV10) used 85 vCPU-minutes.", "A calculation may also rest on runs that weren't added for it."]}}